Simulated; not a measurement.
{"formula": "Sn", "space_group": "I4_1/amd", "property": "band gap", "method": {"name": "HSE06, without phonons or spin–orbit coupling", "program": "dft", "known_error": "In our tests HSE06 closed several narrow gaps, of up to 0.3 eV, and an optical one of 0.75 eV. A zero can also be false where the real crystal has a lower symmetry."}, "notes": ["The remaining notes are on the crystal's structure and ground state.", "A real form can lie above another if it is made at high pressure or temperature. DFT can also misrank two forms, as r²SCAN puts rutile above anatase, and hcp Co above bcc.", "r²SCAN puts grey tin, the reference for Sn, about 0.1 eV per atom too far below white tin, the metal (against the real difference in Mehl et al., arXiv:2010.07168). So a metal's formation energy can be about 0.1 eV too high for each Sn atom, as our fit to measured intermetallics also finds, with a wide scatter. That changes its energy above the hull only where elemental Sn is a competing phase."], "caution": "The crystal's structure or ground state is in some doubt; see the notes after the results.", "structure": {"origin_choice": 2, "cell": {"a": 5.881, "c": 3.19}, "sites": [["Sn", "4a", 0, 0.75, 0.125]], "relaxed_in": "r²SCAN", "starting_structure": "a measured one from the Crystallography Open Database"}, "values": {"band_gap_eV": 0.0, "band_gap_with_spin_orbit_eV": null}, "measured": ["Measured: band gap 0 eV (a metal, no gap)."], "ground_state": {"method": "r²SCAN", "program": "dft", "energy_above_hull_meV_per_atom": 126, "band_gap_eV": 0.0, "band_gap_with_spin_orbit_eV": 0.0, "magnetic_order": "none"}, "notes_on_the_results": {"notes": ["HSE06 with spin–orbit coupling wasn't run, since so plain a metal would have no gap with it either.", "The remaining notes are on the crystal's structure and ground state.", "Another structure of this formula, a measured one (COD 9008568) in space group Fd-3m, lies 126 meV per atom below the crystal."]}, "run_times": {"this_property": ["HSE06 single point with band energies (2 atoms, 360 k-points, bands at 6 k-points): 22 s on 16 vCPUs (AMD EPYC)."]}}